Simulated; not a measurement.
{"formula": "KTlNbCl6", "space_group": "P-31c", "property": "magnetic ground state among collinear orders", "method": {"name": "r²SCAN+rVV10", "program": "dft", "known_error": "On insulators without a U in our tests, it told rightly whether a magnet has a net moment or is an antiferromagnet in 124 of 135, missed measured ordered moments by 0.4 μB on average, and gave an order to 9 of 22 that really have none. Its competing phases and elements may have used any of our builds. Put on one zero, their energies agreed within 0.13 meV per atom in nine of ten, but about one magnetic run in fifty ended in another state."}, "notes": ["The moments are spins alone, and a site's is that within a sphere whose radius is about 0.4 of its atom's shortest bond. That holds only a third to three quarters of a 4d or 5d ion's spin.", "The values with spin–orbit coupling rest on a further run, with no atom moved and the spins started along c. All the others leave it out.", "Without a U, the gap in r²SCAN+rVV10 of a compound with moments on an open d shell can be several times too narrow."], "caution": "Some of these results are doubtful; see the notes after them.", "values": {"magnetic_order": "ferromagnetic", "kind_of_order_is_decided_in_this_method": false, "net_moment_μB_per_formula_unit": 1.0, "magnetisation_T": 0.043, "site_moments_μB": {"Nb": 0.64}, "with_spin_orbit": {"sizes_of_spin_moments_μB": {"Nb": 0.63}, "net_spin_moment_μB_per_formula_unit": 1.0}, "without_it_on_the_same_k_points": {"sizes_of_spin_moments_μB": {"Nb": 0.64}, "net_spin_moment_μB_per_formula_unit": 1.0}, "list_of_orders_from_another_structure_or_filling": [{"order": "parallel spins", "energy_meV_per_magnetic_atom": 0}, {"order": "spins opposed in all of the Nb–Nb pairs at 7.07 Å", "energy_meV_per_magnetic_atom": 1.0}, {"order": "spins opposed in 1/3 of the Nb–Nb pairs at 7.07 Å", "energy_meV_per_magnetic_atom": 2.5}, {"order": "spins opposed in 2/3 of the Nb–Nb pairs at 7.07 Å", "energy_meV_per_magnetic_atom": 2.6}]}, "structure": {"cell": {"a": 7.503, "c": 11.17}, "sites": [["K", "2b", 0, 0, 0], ["Tl", "2c", "1/3", "2/3", 0.25], ["Nb", "2d", "2/3", "1/3", 0.25], ["Cl", "12i", 0.0719, 0.4006, 0.6246]], "relaxed_in": "r²SCAN+rVV10", "starting_structure": "a calculated one from the Alexandria database"}, "ground_state": {"method": "r²SCAN+rVV10", "program": "dft", "energy_above_hull_meV_per_atom": 65}, "notes_on_the_results": {"notes": ["By their coarse meshes of k-points, the list's energies can be several meV off.", "The runs in the list of orders had another structure, spin state or filling of the orbitals than the ground state, so their energies don't measure the coupling of its spins.", "The magnetic order is undecided, since the lowest states are too close to rank with confidence. One of them has opposed spins and no net moment, and the values are for another.", "This is the lowest state found from 18 collinear starts. The list's distances and energies, per Nb, are from rougher runs with fewer k-points, on one structure close to the final one. With the two compared states relaxed and with the full k-points, the best other state lies 1.0 meV per Nb higher. The gap depends on the order: in r²SCAN+rVV10 and on the same k-points, another state, with opposed spins and no net moment, has a gap that is 0.09 eV wider. The list leaves out further states, from +2.7 up.", "Parallel spins gain 94 meV per Nb on leaving the crystal's symmetry, under which the electrons share a degenerate level's orbitals equally. That comes from filling some of those orbitals rather than others, together with the distortion, and mostly from the filling if the atoms hardly move.", "A distortion to a lower symmetry strains the crystal by up to 0.3% and shifts atoms by up to 0.06 Å, which is averaged out in the structure that is given. Before that averaging, Nb has 6 Cl (2 at 2.41, 2 at 2.42 and 2 at 2.44 Å)."]}}